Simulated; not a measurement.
{"subject": "Diffusion of Zn along the Σ5 (210)[001] symmetric tilt boundary of Mo (bcc)", "series": ["Solutes and the host's own atoms diffusing along the Σ5 (210)[001] symmetric tilt boundary of Mo (bcc), in which the moving element changes", "Diffusion of Zn along grain boundaries of Mo (bcc), in which the boundary changes", "Diffusion of Zn along the Σ5 (210)[001] symmetric tilt boundary of metals, in which the host changes"], "method": "Plane-wave PAW r²SCAN, at a cutoff of 450 eV, with no spin–orbit coupling, zero-point energy, tunnelling or entropy. The periodic cell has 146 sites and one defect, 7.0 Å from its images. Its size is fixed, as are the atoms at its second boundary, 13.1 Å away. The perfect crystal's cell has 128 sites, and meshes that are about as dense. A learned potential proposed the defect's forms and the hops between them, some of several atoms at once, within about 4.5 Å of the boundary. An optimiser of ours then relaxed on r²SCAN's forces the forms that might be lowest, and the forms and saddles of the lowest routes, aiming at 0.03 eV/Å, on 4 k-points and with a Gaussian smearing of 0.25 eV. Those runs had no spin. It passed by those of the host's hops that the potential, corrected by the case's DFT results, put about 0.3 eV or more under their route's top. For some lesser hop it found only a path that stays under the route's top, and no saddle. Hops in which atoms pass from site to site in a ring round the cell were left out. Each relaxed hop was traced from end to end, in steps that move no atom by more than about 1 Å, so a short one may have no points but its ends and its top. No frequencies were calculated. Each energy is a single point on 24 k-points, with a search for lower electronic states, extrapolated from a smearing of 0.15 eV. There the program solves a few k-points and interpolates to the rest, and the search's trials take a coarser mesh. The other methods are such single points on r²SCAN's deciding structures, on 24 k-points, scaled to their own volume of Mo: PBEsol (300 eV, lengths × 0.9932) and RPBE (300 eV, lengths × 1.008). Lengths, charges and moments are r²SCAN's. A route is a chain of hops that carries Zn on without end, at least partly along the named direction, and its migration barrier is its highest point over that defect's lowest form. A guest and its vacancy or extra atom travel together, within about half the cell's width, so routes on which they part are left out. Each activation energy counts from the lowest state in its own cell, so where the boundary binds the mover it can have a higher one than the crystal and still carry more. An activation energy adds the cost of forming that defect from the lowest state of Zn in the same cell, with the host's atoms taken from or given to the perfect crystal.", "known_errors": "In random cases without a gap, a second search, twice as hard and on another potential, changed the easiest direction's value by 0.03 eV on average (2% of the mean value), and by over 0.1 eV in 4 of 32, and the other direction's by 0.02 eV on average (1% of the mean value), and by over 0.1 eV in 3 of 32. In tests, mostly of metals' grain boundaries, a new search in a cell of about twice the area changed the easiest direction's value by 0.15 eV on average (8% of the mean value), and by over 0.1 eV in 7 of 12, and the other direction's by 0.13 eV on average (6% of the mean value), and by over 0.1 eV in 3 of 11. One ordered boundary or interface at 0 K isn't a real one, which is more disordered and has many routes.", "lab_check": "This sort missed its lab check, of activation energies in metals. Differences between guests in one metal were off by 0.41 eV, or 148% of their measured size. Differences between metals' self-diffusion were off by 0.50 eV, or 54% of their measured size. Most guests' measurements are of the triple product, which includes segregation, and were compared with the route's top over the guest in the perfect crystal. The median of three of our higher-energy boundaries stood for a polycrystal. Each was taken in its easiest direction, though a real polycrystal needs the harder ones too.", "clean_boundary": {"method": "r²SCAN", "crystal": "bcc", "sigma": 5, "disorientation_deg": 36.87, "energy_J_m2": 2.16, "excess_volume_A": 0.24, "work_of_separation_J_m2": 4.6, "roomiest_hole_radius_A": 2.07, "roomiest_hole_radius_in_the_bulk_A": 1.76, "repeat_in_coincidence_cells": 4, "found_by": "A search of 8,089 trials on interatomic potentials, ranked by the learned PET-MAD, varied the grains' slide, the boundary's number of atoms and its repeat, at the crystal's composition. r²SCAN relaxed the lowest candidates, and this is the lowest of those that ended soundly, or the simplest that ties with it. Another form lies within 3% of its energy."}, "doubts": ["Some of these results are doubtful; see the notes after them."], "in_the_perfect_crystal": [{"defect": "Zn on a site", "searched": {"PET-MAD": {"starts": 5, "forms": 1}, "r²SCAN": {"forms": 1}}, "forms": [{"form": "A", "Zn": {"neighbours_A": {"Mo": [2.76, 2.76, 2.76, 2.76, 2.76, 2.76, 2.76, 2.76, 3.11, 3.11, 3.11, 3.11, 3.11, 3.11]}, "next_atom_beyond_those_A": 4.46, "Voronoi_volume_A3": 15.9, "from_the_nearest_Mo_site_A": 0.0, "Bader_charge_e": -0.15}, "over_the_lowest_form_eV": {"r²SCAN": 0.0}}], "lowest_form_over_the_lowest_state_of_Zn_here_eV": {"r²SCAN": 0.0, "PBEsol": 0.0, "RPBE": 0.0}}, {"defect": "Zn in place of Mo, with one Mo vacancy", "searched": {"PET-MAD": {"starts": 25, "forms": 5, "paths": 11}, "r²SCAN": {"forms": 3, "paths": 3}}, "forms": [{"form": "A", "Zn": {"neighbours_A": {"Mo": [2.72, 2.72, 2.72, 2.78, 2.79, 2.79, 2.9, 3.01, 3.01, 3.01, 3.2, 3.21, 3.21]}, "next_atom_beyond_those_A": 4.3, "Voronoi_volume_A3": 17.6, "from_the_nearest_Mo_site_A": 0.16, "Bader_charge_e": -0.15}, "emptiest_Mo_site_before_it_was_emptied": {"neighbours_A": {"Mo": [2.73, 2.73, 2.73, 2.73, 2.73, 2.73, 2.73, 2.73, 3.15, 3.15, 3.15, 3.15, 3.15, 3.15]}, "next_atom_beyond_those_A": 4.46, "Voronoi_volume_A3": 15.6}, "nearest_atom_to_that_site_now_A": 2.57, "Zn_to_that_A": 2.57, "over_the_lowest_form_eV": {"r²SCAN": 0.0}}, {"form": "B", "Zn": {"neighbours_A": {"Mo": [2.75, 2.75, 2.75, 2.75, 2.76, 2.76, 2.76, 2.76, 3.1, 3.1, 3.1, 3.1, 3.12]}, "next_atom_beyond_those_A": 4.43, "Voronoi_volume_A3": 16.2, "from_the_nearest_Mo_site_A": 0.01, "Bader_charge_e": -0.24}, "emptiest_Mo_site_before_it_was_emptied": {"neighbours_A": {"Mo": [2.73, 2.73, 2.73, 2.73, 2.73, 2.73, 2.73, 2.73, 3.15, 3.15, 3.15, 3.15, 3.15, 3.15]}, "next_atom_beyond_those_A": 4.46, "Voronoi_volume_A3": 15.6}, "nearest_atom_to_that_site_now_A": 2.71, "Zn_to_that_A": 3.14, "over_the_lowest_form_eV": {"r²SCAN": 0.38}}], "lowest_form_over_the_lowest_state_of_Zn_here_eV": {"r²SCAN": 2.88, "PBEsol": 2.82, "RPBE": 2.58}, "main_hops": [{"hop": 1, "between_forms": ["A", "A"], "atoms_that_move_A": [["Zn", 2.4]], "Zn_at_the_top": {"neighbours_A": {"Mo": [2.65, 2.65, 2.65, 2.65, 2.65, 2.65]}, "next_atom_beyond_those_A": 3.39, "Voronoi_volume_A3": 19.3, "Bader_charge_e": -0.09}, "top_over_its_two_ends_eV": {"r²SCAN": [0.5, 0.5]}, "top_over_the_lowest_form_eV": {"r²SCAN": 0.5}}, {"hop": 2, "between_forms": ["A", "B"], "atoms_that_move_A": [["Mo", 2.68]], "Mo_at_the_top": {"neighbours_A": {"Mo": [2.63, 2.63, 2.67, 2.69, 2.7], "Zn": [2.68]}, "next_atom_beyond_those_A": 3.25, "Voronoi_volume_A3": 19.2, "Bader_charge_e": 0.14}, "top_over_its_two_ends_eV": {"r²SCAN": [1.48, 1.1]}, "top_over_the_lowest_form_eV": {"r²SCAN": 1.48}}], "lowest_route_in_any_direction": {"hops_in_a_repeat": 5, "repeat_A": 2.74, "highest_hop": 2, "migration_barrier_eV": {"r²SCAN": 1.48, "PBEsol": 1.36, "RPBE": 1.33}}}, {"defect": "Zn as an interstitial, or on a site beside an interstitial Mo atom", "not_calculated": "The learned potential put this defect's forms, and any routes that it found, over 1 eV above another's."}], "at_the_boundary": [{"defect": "Zn on a site", "searched": {"PET-MAD": {"starts": 43, "forms": 27}, "r²SCAN": {"forms": 2}}, "forms": [{"form": "A", "Zn": {"height_A": 0.5, "neighbours_A": {"Mo": [2.52, 2.55, 2.57, 2.59, 2.62, 2.73, 2.75, 2.78, 2.82, 2.99]}, "next_atom_beyond_those_A": 3.72, "Voronoi_volume_A3": 14.9, "from_the_nearest_Mo_site_A": 0.37, "Bader_charge_e": -0.39}, "over_the_lowest_form_eV": {"r²SCAN": 0.0}}], "lowest_form_over_the_lowest_state_of_Zn_here_eV": {"r²SCAN": 0.0, "PBEsol": 0.0, "RPBE": 0.0}}, {"defect": "Zn in place of Mo, with one Mo vacancy", "searched": {"PET-MAD": {"starts": 329, "forms": 346, "paths": 897}, "r²SCAN": {"forms": 86, "paths": 36, "further_tops_looked_at": 36}}, "forms": [{"form": "A", "Zn": {"height_A": 1.08, "neighbours_A": {"Mo": [2.59, 2.62, 2.66, 2.67, 2.75, 2.76, 2.8, 2.86, 2.95, 3.03, 3.32, 3.37]}, "next_atom_beyond_those_A": 4.08, "Voronoi_volume_A3": 15.9, "from_the_nearest_Mo_site_A": 0.37, "Bader_charge_e": -0.39}, "emptiest_Mo_site_before_it_was_emptied": {"height_A": 0.29, "neighbours_A": {"Mo": [2.51, 2.57, 2.59, 2.64, 2.72, 2.76, 2.78, 2.94, 3.03]}, "next_atom_beyond_those_A": 3.26, "Voronoi_volume_A3": 15.8}, "nearest_atom_to_that_site_now_A": 1.53, "Zn_to_that_A": 3.3, "host_atoms_well_off_their_sites": 3, "over_the_lowest_form_eV": {"r²SCAN": 0.0}}, {"form": "B", "Zn": {"height_A": 1.07, "neighbours_A": {"Mo": [2.59, 2.61, 2.66, 2.67, 2.75, 2.76, 2.79, 2.86, 2.96, 3.03, 3.31, 3.37]}, "next_atom_beyond_those_A": 4.09, "Voronoi_volume_A3": 15.9, "from_the_nearest_Mo_site_A": 0.41, "Bader_charge_e": -0.39}, "emptiest_Mo_site_before_it_was_emptied": {"height_A": 0.29, "neighbours_A": {"Mo": [2.51, 2.57, 2.59, 2.64, 2.72, 2.76, 2.78, 2.94, 3.03]}, "next_atom_beyond_those_A": 3.26, "Voronoi_volume_A3": 15.8}, "nearest_atom_to_that_site_now_A": 1.48, "Zn_to_that_A": 5.54, "host_atoms_well_off_their_sites": 2, "over_the_lowest_form_eV": {"r²SCAN": 0.01}}, {"form": "C", "Zn": {"height_A": 1.07, "neighbours_A": {"Mo": [2.59, 2.62, 2.65, 2.67, 2.75, 2.76, 2.79, 2.86, 2.96, 3.03, 3.31, 3.37]}, "next_atom_beyond_those_A": 4.1, "Voronoi_volume_A3": 15.9, "from_the_nearest_Mo_site_A": 0.44, "Bader_charge_e": -0.39}, "emptiest_Mo_site_before_it_was_emptied": {"height_A": 0.29, "neighbours_A": {"Mo": [2.51, 2.57, 2.59, 2.64, 2.72, 2.76, 2.78, 2.94, 3.03]}, "next_atom_beyond_those_A": 3.26, "Voronoi_volume_A3": 15.8}, "nearest_atom_to_that_site_now_A": 1.38, "Zn_to_that_A": 5.55, "host_atoms_well_off_their_sites": 3, "over_the_lowest_form_eV": {"r²SCAN": 0.01}}, {"form": "D", "Zn": {"height_A": 1.08, "neighbours_A": {"Mo": [2.6, 2.63, 2.64, 2.67, 2.75, 2.75, 2.8, 2.86, 2.95, 3.03, 3.33, 3.37]}, "next_atom_beyond_those_A": 4.1, "Voronoi_volume_A3": 15.9, "from_the_nearest_Mo_site_A": 0.37, "Bader_charge_e": -0.39}, "emptiest_Mo_site_before_it_was_emptied": {"height_A": 0.13, "neighbours_A": {"Mo": [2.51, 2.57, 2.58, 2.64, 2.73, 2.82, 2.86, 3.0, 3.04]}, "next_atom_beyond_those_A": 3.26, "Voronoi_volume_A3": 16.4}, "nearest_atom_to_that_site_now_A": 1.39, "Zn_to_that_A": 3.22, "host_atoms_well_off_their_sites": 2, "over_the_lowest_form_eV": {"r²SCAN": 0.04}}, {"form": "E", "Zn": {"height_A": 1.01, "neighbours_A": {"Mo": [2.78, 2.83, 2.86, 2.89, 2.95, 2.97, 3.05, 3.08, 3.08, 3.14, 3.15, 3.17, 3.22]}, "next_atom_beyond_those_A": 3.59, "Voronoi_volume_A3": 18.5, "from_the_nearest_Mo_site_A": 0.46, "Bader_charge_e": -0.07}, "emptiest_Mo_site_before_it_was_emptied": {"height_A": 0.29, "neighbours_A": {"Mo": [2.51, 2.57, 2.59, 2.64, 2.72, 2.76, 2.78, 2.94, 3.03]}, "next_atom_beyond_those_A": 3.26, "Voronoi_volume_A3": 15.8}, "nearest_atom_to_that_site_now_A": 1.48, "Zn_to_that_A": 4.04, "host_atoms_well_off_their_sites": 2, "over_the_lowest_form_eV": {"r²SCAN": 0.59}}, {"form": "F", "Zn": {"height_A": 0.37, "neighbours_A": {"Mo": [2.56, 2.56, 2.64, 2.64, 2.66, 2.69, 2.69, 2.92, 2.96]}, "next_atom_beyond_those_A": 3.77, "Voronoi_volume_A3": 16.6, "from_the_nearest_Mo_site_A": 0.76, "Bader_charge_e": -0.35}, "emptiest_Mo_site_before_it_was_emptied": {"height_A": 1.03, "neighbours_A": {"Mo": [2.55, 2.63, 2.65, 2.65, 2.7, 2.73, 2.8, 3.05, 3.08, 3.13, 3.19, 3.26, 3.33]}, "next_atom_beyond_those_A": 4.12, "Voronoi_volume_A3": 15.8}, "nearest_atom_to_that_site_now_A": 2.32, "Zn_to_that_A": 2.32, "over_the_lowest_form_eV": {"r²SCAN": 1.23}}, {"form": "G", "Zn": {"height_A": 1.28, "neighbours_A": {"Mo": [2.77, 2.78, 2.9, 2.9, 2.91, 2.92, 2.93, 3.08, 3.1, 3.13, 3.2, 3.22, 3.4]}, "next_atom_beyond_those_A": 3.89, "Voronoi_volume_A3": 19.1, "from_the_nearest_Mo_site_A": 0.22, "Bader_charge_e": -0.13}, "emptiest_Mo_site_before_it_was_emptied": {"height_A": 1.01, "neighbours_A": {"Mo": [2.57, 2.58, 2.64, 2.65, 2.72, 2.75, 2.8, 3.01, 3.05, 3.17, 3.19]}, "next_atom_beyond_those_A": 3.34, "Voronoi_volume_A3": 16.0}, "nearest_atom_to_that_site_now_A": 2.03, "Zn_to_that_A": 2.63, "over_the_lowest_form_eV": {"r²SCAN": 1.29}}, {"form": "H", "Zn": {"height_A": 1.12, "neighbours_A": {"Mo": [2.58, 2.59, 2.62, 2.62, 2.62, 2.73, 2.75, 2.78]}, "next_atom_beyond_those_A": 3.09, "Voronoi_volume_A3": 15.3, "from_the_nearest_Mo_site_A": 0.25, "Bader_charge_e": -0.42}, "emptiest_Mo_site_before_it_was_emptied": {"height_A": 1.04, "neighbours_A": {"Mo": [2.57, 2.63, 2.65, 2.65, 2.69, 2.79, 2.83, 3.03, 3.06, 3.11, 3.13, 3.17, 3.32]}, "next_atom_beyond_those_A": 4.13, "Voronoi_volume_A3": 15.8}, "nearest_atom_to_that_site_now_A": 2.42, "Zn_to_that_A": 3.26, "over_the_lowest_form_eV": {"r²SCAN": 1.36}}, {"form": "I", "Zn": {"height_A": 1.05, "neighbours_A": {"Mo": [2.78, 2.81, 2.83, 2.9, 2.9, 3.01, 3.02, 3.05, 3.09, 3.09, 3.1, 3.26]}, "next_atom_beyond_those_A": 3.56, "Voronoi_volume_A3": 19.0, "from_the_nearest_Mo_site_A": 0.4, "Bader_charge_e": -0.16}, "emptiest_Mo_site_before_it_was_emptied": {"height_A": 1.51, "neighbours_A": {"Mo": [2.69, 2.69, 2.76, 2.76, 2.79, 2.8, 2.83]}, "next_atom_beyond_those_A": 3.17, "Voronoi_volume_A3": 17.5}, "nearest_atom_to_that_site_now_A": 2.58, "Zn_to_that_A": 3.25, "over_the_lowest_form_eV": {"r²SCAN": 2.56}}], "main_hops": [{"hop": 1, "between_forms": ["one that isn't listed", "one that isn't listed"], "atoms_that_move_A": [["Mo", 2.26]], "Mo_at_the_top": {"height_A": 0.02, "neighbours_A": {"Mo": [2.56, 2.62, 2.63, 2.64], "Zn": [2.59]}, "next_atom_beyond_those_A": 3.14, "Voronoi_volume_A3": 18.5, "Bader_charge_e": 0.05}, "top_over_the_lowest_form_eV": {"r²SCAN": 2.04}}, {"hop": 2, "between_forms": ["F", "one that isn't listed"], "atoms_that_move_A": [["Mo", 2.25]], "Mo_at_the_top": {"height_A": 0.03, "neighbours_A": {"Mo": [2.55, 2.61, 2.63, 2.65], "Zn": [2.6]}, "next_atom_beyond_those_A": 3.15, "Voronoi_volume_A3": 18.5, "Bader_charge_e": 0.05}, "top_over_the_lowest_form_eV": {"r²SCAN": 2.05}}, {"hop": 3, "between_forms": ["one that isn't listed", "one that isn't listed"], "atoms_that_move_A": [["Mo", 2.28]], "Mo_at_the_top": {"height_A": 0.04, "neighbours_A": {"Mo": [2.55, 2.61, 2.63, 2.64], "Zn": [2.59]}, "next_atom_beyond_those_A": 3.12, "Voronoi_volume_A3": 18.5, "Bader_charge_e": 0.06}, "top_over_the_lowest_form_eV": {"r²SCAN": 2.07}}, {"hop": 4, "between_forms": ["D", "F"], "atoms_that_move_A": [["Zn", 2.89], ["Mo", 2.41], ["Mo", 1.07], ["Mo", 0.84]], "Zn_at_the_top": {"height_A": 0.44, "neighbours_A": {"Mo": [2.53, 2.56, 2.59, 2.6, 2.62, 2.64, 2.7, 2.78, 2.93]}, "next_atom_beyond_those_A": 3.63, "Voronoi_volume_A3": 15.4, "Bader_charge_e": -0.42}, "top_over_its_two_ends_eV": {"r²SCAN": [2.04, 0.85]}, "top_over_the_lowest_form_eV": {"r²SCAN": 2.08}}, {"hop": 5, "between_forms": ["G", "H"], "atoms_that_move_A": [["Mo", 2.94], ["Zn", 2.52]], "Zn_at_the_top": {"height_A": 1.09, "neighbours_A": {"Mo": [2.57, 2.62, 2.66, 2.68, 2.69, 2.74, 2.78, 2.79]}, "next_atom_beyond_those_A": 3.17, "Voronoi_volume_A3": 17.3, "Bader_charge_e": -0.31}, "top_over_its_two_ends_eV": {"r²SCAN": [1.45, 1.38]}, "top_over_the_lowest_form_eV": {"r²SCAN": 2.73}}, {"hop": 6, "between_forms": ["I", "E"], "atoms_that_move_A": [["Mo", 2.63], ["Mo", 1.04], ["Mo", 0.98]], "Mo_at_the_top": {"height_A": 0.36, "neighbours_A": {"Mo": [2.52, 2.53, 2.64, 2.64, 2.73, 2.87]}, "next_atom_beyond_those_A": 3.18, "Voronoi_volume_A3": 19.4, "Bader_charge_e": 0.02}, "top_over_its_two_ends_eV": {"r²SCAN": [0.26, 2.23]}, "top_over_the_lowest_form_eV": {"r²SCAN": 2.82}}], "lowest_route_along_[001]": {"hops_in_a_repeat": 19, "repeat_A": {"[001]": 12.6, "[1-20]": 0.0}, "highest_hop": 4, "migration_barrier_eV": {"r²SCAN": 2.08, "PBEsol": 2.04, "RPBE": 1.96}}, "lowest_route_along_[1-20]": {"hops_in_a_repeat": 14, "repeat_A": {"[001]": 0.0, "[1-20]": 7.05}, "highest_hop": 6, "migration_barrier_eV": {"r²SCAN": 2.82, "PBEsol": 2.83, "RPBE": 2.51}}}, {"defect": "Zn as an interstitial, or on a site beside an interstitial Mo atom", "searched": {"PET-MAD": {"starts": 337, "forms": 157, "paths": 1285}, "r²SCAN": {"forms": 25, "paths": 14, "further_tops_looked_at": 3}}, "forms": [{"form": "A", "Zn": {"height_A": 0.0, "neighbours_A": {"Mo": [2.33, 2.33, 2.57, 2.57, 2.75, 2.75, 2.85, 2.85, 2.93, 2.94]}, "next_atom_beyond_those_A": 3.84, "Voronoi_volume_A3": 14.2, "from_the_nearest_Mo_site_A": 1.76, "Bader_charge_e": -0.52}, "over_the_lowest_form_eV": {"r²SCAN": 0.0}}, {"form": "B", "Zn": {"height_A": 0.0, "neighbours_A": {"Mo": [2.33, 2.33, 2.56, 2.57, 2.76, 2.76, 2.85, 2.86, 2.93, 2.94]}, "next_atom_beyond_those_A": 3.83, "Voronoi_volume_A3": 14.2, "from_the_nearest_Mo_site_A": 1.7, "Bader_charge_e": -0.52}, "over_the_lowest_form_eV": {"r²SCAN": 0.09}}, {"form": "C", "Zn": {"height_A": 0.0, "neighbours_A": {"Mo": [2.33, 2.33, 2.56, 2.57, 2.75, 2.76, 2.84, 2.85, 2.94, 2.94]}, "next_atom_beyond_those_A": 3.84, "Voronoi_volume_A3": 14.2, "from_the_nearest_Mo_site_A": 1.69, "Bader_charge_e": -0.52}, "over_the_lowest_form_eV": {"r²SCAN": 0.09}}, {"form": "D", "Zn": {"height_A": 0.62, "neighbours_A": {"Mo": [2.49, 2.53, 2.55, 2.56, 2.6, 2.61, 2.61, 2.62, 2.78, 3.05]}, "next_atom_beyond_those_A": 3.55, "Voronoi_volume_A3": 13.6, "from_the_nearest_Mo_site_A": 0.74, "Bader_charge_e": -0.48}, "Mo_atom_farthest_off_a_site": {"height_A": 0.03, "neighbours_A": {"Mo": [2.28, 2.54, 2.55, 2.67], "Zn": [2.49]}, "next_atom_beyond_those_A": 3.01, "Voronoi_volume_A3": 15.6, "from_the_nearest_Mo_site_A": 1.64}, "Zn_to_that_A": 2.49, "host_atoms_well_off_their_sites": 1, "over_the_lowest_form_eV": {"r²SCAN": 0.3}}, {"form": "E", "Zn": {"height_A": 1.19, "neighbours_A": {"Mo": [2.62, 2.63, 2.64, 2.67, 2.74, 2.79, 2.82, 2.82, 2.9, 3.09, 3.09, 3.13, 3.27]}, "next_atom_beyond_those_A": 3.96, "Voronoi_volume_A3": 15.5, "from_the_nearest_Mo_site_A": 0.19, "Bader_charge_e": -0.28}, "Mo_atom_farthest_off_a_site": {"height_A": 0.05, "neighbours_A": {"Mo": [2.3, 2.36, 2.6, 2.6, 2.78, 2.87], "Zn": [2.74]}, "next_atom_beyond_those_A": 2.95, "Voronoi_volume_A3": 14.8, "from_the_nearest_Mo_site_A": 1.62}, "Zn_to_that_A": 2.74, "host_atoms_well_off_their_sites": 1, "over_the_lowest_form_eV": {"r²SCAN": 0.91}}, {"form": "F", "Zn": {"height_A": 1.01, "neighbours_A": {"Mo": [2.48, 2.57, 2.57, 2.61, 2.61, 2.62, 2.66, 2.69]}, "next_atom_beyond_those_A": 3.19, "Voronoi_volume_A3": 14.7, "from_the_nearest_Mo_site_A": 0.77, "Bader_charge_e": -0.48}, "Mo_atom_farthest_off_a_site": {"height_A": 0.86, "neighbours_A": {"Mo": [2.37, 2.38, 2.62, 2.85, 2.9, 2.98, 2.98, 3.02, 3.04], "Zn": [2.48]}, "next_atom_beyond_those_A": 3.6, "Voronoi_volume_A3": 15.3, "from_the_nearest_Mo_site_A": 1.71}, "Zn_to_that_A": 2.48, "host_atoms_well_off_their_sites": 1, "over_the_lowest_form_eV": {"r²SCAN": 1.36}}], "main_hops": [{"hop": 1, "between_forms": ["A", "C"], "atoms_that_move_A": [["Zn", 3.14]], "Zn_at_the_top": {"height_A": 0.13, "neighbours_A": {"Mo": [2.34, 2.49, 2.5, 2.53, 2.54, 2.73, 2.87]}, "next_atom_beyond_those_A": 3.16, "Voronoi_volume_A3": 15.5, "Bader_charge_e": -0.42}, "top_over_its_two_ends_eV": {"r²SCAN": [0.75, 0.66]}, "top_over_the_lowest_form_eV": {"r²SCAN": 0.75}}, {"hop": 2, "between_forms": ["B", "B"], "atoms_that_move_A": [["Zn", 3.15]], "Zn_at_the_top": {"height_A": 0.13, "neighbours_A": {"Mo": [2.34, 2.49, 2.5, 2.53, 2.54, 2.73, 2.88]}, "next_atom_beyond_those_A": 3.15, "Voronoi_volume_A3": 15.5, "Bader_charge_e": -0.42}, "top_over_its_two_ends_eV": {"r²SCAN": [0.68, 0.68]}, "top_over_the_lowest_form_eV": {"r²SCAN": 0.77}}, {"hop": 3, "between_forms": ["D", "F"], "atoms_that_move_A": [["Zn", 1.9], ["Mo", 1.55], ["Mo", 1.45], ["Mo", 0.95]], "Zn_at_the_top": {"height_A": 0.85, "neighbours_A": {"Mo": [2.51, 2.54, 2.55, 2.58, 2.59, 2.6, 2.8, 3.0, 3.01]}, "next_atom_beyond_those_A": 3.38, "Voronoi_volume_A3": 15.4, "Bader_charge_e": -0.38}, "top_over_its_two_ends_eV": {"r²SCAN": [1.83, 0.77]}, "top_over_the_lowest_form_eV": {"r²SCAN": 2.12}}, {"hop": 4, "between_forms": ["E", "E"], "atoms_that_move_A": [["Mo", 2.87], ["Mo", 2.78], ["Mo", 2.75]], "Mo_at_the_top": {"height_A": 0.76, "neighbours_A": {"Mo": [2.33, 2.46, 2.53, 2.75, 2.96, 2.97], "Zn": [2.59]}, "next_atom_beyond_those_A": 3.04, "Voronoi_volume_A3": 15.5, "Bader_charge_e": -0.09}, "top_over_its_two_ends_eV": {"r²SCAN": [1.36, 1.36]}, "top_over_the_lowest_form_eV": {"r²SCAN": 2.27}}], "lowest_route_along_[001]": {"hops_in_a_repeat": 5, "repeat_A": {"[001]": 12.6, "[1-20]": 0.0}, "highest_hop": 2, "migration_barrier_eV": {"r²SCAN": 0.77, "PBEsol": 0.64, "RPBE": 0.59}}, "lowest_route_along_[1-20]": {"hops_in_a_repeat": 9, "repeat_A": {"[001]": 0.0, "[1-20]": 7.04}, "highest_hop": 4, "migration_barrier_eV": {"r²SCAN": 2.27, "PBEsol": 2.09, "RPBE": 1.97}}}], "result": {"in the perfect crystal": {"carried_in_r²SCAN_by": "Zn in place of Mo, with one Mo vacancy", "activation_energy_eV": {"r²SCAN": 4.35, "PBEsol": 4.18, "RPBE": 3.92}}, "along [001]": {"carried_in_r²SCAN_by": "Zn as an interstitial, or on a site beside an interstitial Mo atom", "activation_energy_eV": {"r²SCAN": 2.1, "PBEsol": 2.12, "RPBE": 1.98}}, "along [1-20]": {"carried_in_r²SCAN_by": "Zn in place of Mo, with one Mo vacancy", "activation_energy_eV": {"r²SCAN": 3.39, "PBEsol": 3.41, "RPBE": 2.98}}, "segregation_energy_eV_negative_if_bound": {"r²SCAN": -0.63, "PBEsol": -0.56, "RPBE": -0.52}, "easiest_top_over_the_lowest_state_in_the_perfect_crystal_eV": {"r²SCAN": 1.47, "PBEsol": 1.56, "RPBE": 1.46}, "easiest_direction_less_the_perfect_crystal_eV": {"r²SCAN": -2.26, "PBEsol": -2.06, "RPBE": -1.93}, "agreement": "The methods agree on the sign. In r²SCAN, PBEsol and RPBE the activation energy is lower along the boundary. They span 0.33 eV, or 15% of the largest.", "with_the_segregation_energy_counted": {"about": "That difference plus the segregation energy is the change in the activation energy of the flux of Zn, while it's dilute and in equilibrium with the perfect crystal. A strongly bound one soon fills its sites, and then gains less.", "easiest_direction_less_the_perfect_crystal_eV": {"r²SCAN": -2.89, "PBEsol": -2.62, "RPBE": -2.45}, "agreement": "The methods agree on the sign. In r²SCAN, PBEsol and RPBE that flux has a lower activation energy along the boundary. They span 0.44 eV, or 15% of the largest."}, "log10_rates": {"about": "The common logarithm of (kT/h) exp(−E/kT), per second, with that activation energy as E. The prefactor is assumed, and entropies and correlation are left out, so it may be off by a few powers of ten.", "at_100_C": {"easiest direction": {"r²SCAN": -15.5, "PBEsol": -15.7, "RPBE": -13.9, "spread": 1.8}, "perfect crystal": {"r²SCAN": -45.9, "PBEsol": -43.6, "RPBE": -40.1, "spread": 5.8}}, "at_400_C": {"easiest direction": {"r²SCAN": -2.6, "PBEsol": -2.7, "RPBE": -1.7, "spread": 1.0}, "perfect crystal": {"r²SCAN": -19.4, "PBEsol": -18.1, "RPBE": -16.2, "spread": 3.2}}}}, "structures": {"of": "Zn as an interstitial, or on a site beside an interstitial Mo atom, at the boundary, relaxed in r²SCAN", "cell_A": [[12.6031, 0.0, 0.0], [0.0, 7.0453, 0.0], [0.0, 0.0, 26.1918]], "boundary_at_z_A": 13.1, "symbols": "Mo Mo Mo Mo Mo Mo Mo Mo Mo Mo Mo Mo Mo Mo Mo Mo Mo Mo Mo Mo Mo Mo Mo Mo Mo Mo Mo Mo Mo Mo Mo Mo Mo Mo Mo Mo Mo Mo Mo Mo Mo Mo Mo Mo Mo Mo Mo Mo Mo Mo Mo Mo Mo Mo Mo Mo Mo Mo Mo Mo Mo Mo Mo Mo Mo Mo Mo Mo Mo Mo Mo Mo Mo Mo Mo Mo Mo Mo Mo Mo Mo Mo Mo Mo Mo Mo Mo Mo Mo Mo Mo Mo Mo Mo Mo Mo Mo Mo Mo Mo Mo Mo Mo Mo Mo Mo Mo Mo Mo Mo Mo Mo Mo Mo Mo Mo Mo Mo Mo Mo Mo Mo Mo Mo Mo Mo Mo Mo Mo Mo Mo Mo Mo Mo Mo Mo Mo Mo Mo Mo Mo Mo Mo Mo Mo Mo Zn", "lowest_form_A": [[9.45, 1.68, 0.0], [4.4, 1.76, 0.13], [6.96, 1.77, 0.29], [11.81, 4.15, 1.01], [2.4, 4.18, 1.03], [8.64, 4.18, 1.04], [5.54, 4.22, 1.05], [0.78, 6.44, 1.41], [10.29, 6.4, 1.43], [3.93, 6.38, 1.48], [7.13, 6.35, 1.51], [11.78, 6.35, 24.68], [2.38, 6.38, 24.72], [8.61, 6.4, 24.76], [5.52, 6.44, 24.79], [0.76, 4.22, 25.15], [10.26, 4.18, 25.15], [3.9, 4.18, 25.16], [7.09, 4.15, 25.18], [11.94, 1.77, 25.9], [1.9, 1.76, 26.06], [11.84, 1.42, 2.26], [2.46, 1.41, 2.36], [8.68, 1.39, 2.44], [5.56, 1.38, 2.48], [0.84, 3.53, 3.01], [10.27, 3.52, 3.02], [4.01, 3.54, 3.06], [7.12, 3.53, 3.08], [11.88, 5.67, 3.63], [2.43, 5.66, 3.68], [8.72, 5.66, 3.71], [5.57, 5.66, 3.74], [0.86, 0.7, 4.37], [10.31, 0.69, 4.39], [4.0, 0.7, 4.44], [7.15, 0.7, 4.45], [11.89, 2.83, 5.07], [2.44, 2.84, 5.12], [8.73, 2.84, 5.15], [5.59, 2.84, 5.19], [0.88, 4.94, 5.77], [10.32, 4.93, 5.77], [4.03, 4.94, 5.83], [7.17, 4.95, 5.85], [11.9, 7.05, 6.45], [2.46, 0.01, 6.51], [8.75, 7.04, 6.53], [5.6, 0.0, 6.58], [0.9, 2.12, 7.17], [10.33, 2.12, 7.18], [4.04, 2.12, 7.26], [7.17, 2.11, 7.27], [11.92, 4.23, 7.84], [2.48, 4.22, 7.89], [8.76, 4.23, 7.94], [5.62, 4.22, 7.98], [0.92, 6.36, 8.57], [10.34, 6.33, 8.54], [4.06, 6.36, 8.65], [7.2, 6.35, 8.69], [11.97, 1.42, 9.2], [2.48, 1.41, 9.35], [8.78, 1.39, 9.32], [5.63, 1.38, 9.43], [0.89, 3.53, 9.95], [10.37, 3.55, 9.96], [4.04, 3.53, 10.04], [7.22, 3.53, 10.08], [11.97, 5.66, 10.55], [2.47, 5.66, 10.61], [8.86, 5.64, 10.75], [5.63, 5.62, 10.83], [0.96, 0.7, 11.56], [10.59, 0.73, 11.16], [4.07, 0.67, 11.64], [7.17, 0.59, 11.65], [11.93, 2.8, 11.97], [2.4, 2.91, 12.05], [8.78, 2.75, 12.03], [5.56, 2.9, 12.09], [0.72, 5.31, 12.78], [10.82, 4.98, 12.94], [3.15, 5.49, 13.1], [8.09, 4.97, 13.25], [5.59, 5.3, 13.41], [0.75, 2.9, 14.1], [10.13, 2.75, 14.16], [3.91, 2.92, 14.14], [6.98, 2.8, 14.22], [11.74, 0.58, 14.54], [2.24, 0.67, 14.55], [8.32, 0.73, 15.04], [5.34, 0.7, 14.63], [0.67, 5.62, 15.36], [10.04, 5.64, 15.44], [3.83, 5.66, 15.58], [6.94, 5.66, 15.64], [11.68, 3.53, 16.11], [2.26, 3.53, 16.15], [8.54, 3.55, 16.23], [5.41, 3.53, 16.24], [0.67, 1.38, 16.76], [10.13, 1.39, 16.87], [3.82, 1.41, 16.84], [6.94, 1.42, 16.99], [11.7, 6.35, 17.51], [2.24, 6.36, 17.54], [8.56, 6.33, 17.65], [5.39, 6.36, 17.62], [0.68, 4.22, 18.21], [10.15, 4.23, 18.25], [3.83, 4.22, 18.3], [6.99, 4.23, 18.35], [11.73, 2.11, 18.92], [2.27, 2.12, 18.93], [8.58, 2.12, 19.01], [5.4, 2.12, 19.02], [0.7, 0.0, 19.61], [10.16, 7.04, 19.66], [3.84, 0.01, 19.68], [7.0, 7.05, 19.74], [11.74, 4.94, 20.34], [2.28, 4.94, 20.36], [8.59, 4.93, 20.42], [5.43, 4.94, 20.42], [0.71, 2.84, 21.0], [10.18, 2.84, 21.04], [3.86, 2.84, 21.08], [7.01, 2.84, 21.12], [11.76, 0.7, 21.74], [2.3, 0.7, 21.75], [8.6, 0.69, 21.8], [5.45, 0.7, 21.82], [0.73, 5.66, 22.46], [10.19, 5.66, 22.49], [3.88, 5.66, 22.51], [7.03, 5.67, 22.56], [11.79, 3.53, 23.11], [2.3, 3.54, 23.13], [8.64, 3.52, 23.17], [5.46, 3.53, 23.18], [0.74, 1.38, 23.72], [10.22, 1.39, 23.75], [3.84, 1.41, 23.83], [7.06, 1.42, 23.93], [9.45, 0.1, 13.1]], "top_of_the_easiest_route_A": [[9.45, 1.68, 0.0], [4.4, 1.76, 0.13], [6.96, 1.77, 0.29], [11.81, 4.15, 1.01], [2.4, 4.18, 1.03], [8.64, 4.18, 1.04], [5.54, 4.22, 1.05], [0.78, 6.44, 1.41], [10.29, 6.4, 1.43], [3.93, 6.38, 1.48], [7.13, 6.35, 1.51], [11.78, 6.35, 24.68], [2.38, 6.38, 24.72], [8.61, 6.4, 24.76], [5.52, 6.44, 24.79], [0.76, 4.22, 25.15], [10.26, 4.18, 25.15], [3.9, 4.18, 25.16], [7.09, 4.15, 25.18], [11.94, 1.77, 25.9], [1.9, 1.76, 26.06], [11.82, 1.41, 2.27], [2.43, 1.4, 2.36], [8.66, 1.38, 2.45], [5.53, 1.37, 2.47], [0.81, 3.51, 3.01], [10.24, 3.52, 3.03], [3.98, 3.52, 3.05], [7.1, 3.51, 3.07], [11.83, 5.65, 3.66], [2.38, 5.65, 3.67], [8.68, 5.64, 3.72], [5.53, 5.64, 3.72], [0.8, 0.68, 4.38], [10.26, 0.67, 4.41], [3.95, 0.67, 4.42], [7.11, 0.68, 4.44], [11.82, 2.81, 5.09], [2.37, 2.81, 5.11], [8.68, 2.81, 5.16], [5.53, 2.81, 5.16], [0.8, 4.91, 5.78], [10.25, 4.92, 5.81], [3.95, 4.91, 5.8], [7.11, 4.92, 5.84], [11.82, 7.02, 6.49], [2.37, -0.03, 6.49], [8.69, 7.02, 6.55], [5.53, -0.03, 6.54], [0.79, 2.08, 7.19], [10.25, 2.09, 7.23], [3.95, 2.08, 7.21], [7.11, 2.09, 7.25], [11.82, 4.18, 7.89], [2.37, 4.18, 7.88], [8.68, 4.19, 7.94], [5.53, 4.18, 7.92], [0.79, 6.3, 8.58], [10.24, 6.32, 8.64], [3.95, 6.3, 8.6], [7.12, 6.32, 8.65], [11.8, 1.36, 9.32], [2.37, 1.35, 9.3], [8.68, 1.35, 9.41], [5.54, 1.36, 9.34], [0.81, 3.46, 9.97], [10.25, 3.49, 10.02], [3.93, 3.46, 9.98], [7.1, 3.49, 10.03], [11.82, 5.59, 10.61], [2.37, 5.6, 10.59], [8.68, 5.6, 10.81], [5.53, 5.58, 10.62], [0.59, 0.66, 11.4], [10.18, 0.61, 11.7], [4.16, 0.66, 11.4], [7.16, 0.61, 11.72], [11.8, 2.81, 12.04], [2.36, 2.62, 12.05], [8.67, 2.94, 12.08], [5.54, 2.81, 12.05], [0.94, 4.87, 12.7], [11.15, 5.38, 13.11], [3.77, 4.84, 12.69], [8.65, 5.33, 13.41], [6.16, 5.39, 13.13], [0.74, 2.82, 14.19], [10.21, 2.9, 14.15], [3.98, 2.8, 14.2], [7.11, 2.9, 14.15], [11.81, 0.69, 14.62], [2.35, 0.88, 15.09], [8.66, 0.76, 14.61], [5.51, 0.7, 14.64], [0.75, 5.69, 15.38], [10.22, 5.71, 15.56], [3.96, 5.69, 15.39], [7.08, 5.7, 15.58], [11.79, 3.58, 16.16], [2.36, 3.66, 16.2], [8.65, 3.58, 16.2], [5.52, 3.58, 16.18], [0.75, 1.46, 16.92], [10.22, 1.44, 16.84], [3.96, 1.46, 16.94], [7.08, 1.44, 16.86], [11.82, 6.39, 17.54], [2.36, 6.38, 17.62], [8.65, 6.4, 17.57], [5.49, 6.39, 17.56], [0.78, 4.28, 18.25], [10.22, 4.26, 18.28], [3.93, 4.28, 18.27], [7.08, 4.26, 18.3], [11.79, 2.15, 18.96], [2.36, 2.17, 18.99], [8.65, 2.15, 18.97], [5.51, 2.15, 18.98], [0.78, 0.04, 19.66], [10.22, 7.08, 19.66], [3.93, 0.03, 19.69], [7.07, 7.08, 19.7], [11.8, 4.98, 20.36], [2.36, 4.98, 20.39], [8.65, 4.97, 20.39], [5.5, 4.97, 20.4], [0.77, 2.87, 21.03], [10.22, 2.86, 21.05], [3.93, 2.87, 21.07], [7.07, 2.86, 21.09], [11.8, 0.72, 21.75], [2.36, 0.72, 21.77], [8.64, 0.72, 21.78], [5.5, 0.72, 21.81], [0.78, 5.68, 22.48], [10.22, 5.67, 22.49], [3.93, 5.69, 22.51], [7.07, 5.69, 22.54], [11.81, 3.54, 23.12], [2.33, 3.55, 23.14], [8.66, 3.54, 23.16], [5.49, 3.54, 23.17], [0.77, 1.4, 23.72], [10.24, 1.4, 23.75], [3.87, 1.42, 23.83], [7.08, 1.43, 23.92], [2.38, -0.11, 12.97]]}, "notes_on_the_results": {"doubts": ["For Zn in place of Mo, with one Mo vacancy, at the boundary: in this narrow cell it can travel through its periodic image, by a closed row of displaced atoms or by leaving a part of itself behind, which is no lone defect's route. Such forms, and the hops whose proposed paths do so, were set aside. ", "For Zn in place of Mo, with one Mo vacancy, at the boundary: its highest hop along [001] moves 4 atoms at once, by 7.2 Å in all, in a cell only 7.0 Å wide, so its barrier may depend on that width.", "For Zn as an interstitial, or on a site beside an interstitial Mo atom, at the boundary: in this narrow cell it can travel through its periodic image, by a closed row of displaced atoms or by leaving a part of itself behind, which is no lone defect's route. Such forms, and the hops whose proposed paths do so, were set aside. ", "For Zn as an interstitial, or on a site beside an interstitial Mo atom, at the boundary: its highest hop along [1-20] moves 3 atoms at once, by 8.4 Å in all, in a cell only 7.0 Å wide, so its barrier may depend on that width."]}, "run_times": ["search for forms and paths on the learned potential PET-MAD, 50 runs (127 to 147 atoms): 2 to 3,545 s each on 8 vCPUs (AMD EPYC, Intel Xeon).", "search for forms and paths on the learned potential PET-MAD, 4 runs (145 to 147 atoms): 1,762 to 5,556 s each on 16 vCPUs (AMD EPYC).", "force constants on the learned potential PET-MAD, from which DFT's optimiser starts, 51 runs (145 to 147 atoms): 33 to 309 s each on 8 vCPUs (AMD EPYC, Intel Xeon).", "r²SCAN relaxations of forms, paths and saddles in the DFT code, 60 runs (145 to 147 atoms): 13 to 454 s each on one H100.", "r²SCAN single point, with a search for lower electronic states, in the DFT code, 31 runs (127 to 147 atoms): 32 to 67 s each on one H100.", "PBEsol stresses of the perfect crystal, for its lattice, in the DFT code (1 atoms): 5 s on 16 vCPUs (AMD EPYC).", "PBEsol single point, with a search for lower electronic states, in the DFT code, 13 runs (127 to 147 atoms): 22 to 31 s each on one H100.", "RPBE stresses of the perfect crystal, for its lattice, in the DFT code (1 atoms): 4 s on 16 vCPUs (AMD EPYC).", "RPBE single point, with a search for lower electronic states, in the DFT code, 13 runs (127 to 147 atoms): 17 to 33 s each on one H100.", "r²SCAN single point, with a search for lower electronic states, in the DFT code (146 atoms): 46 s on one H200.", "PBEsol single point, with a search for lower electronic states, in the DFT code (146 atoms): 21 s on one H200.", "RPBE single point, with a search for lower electronic states, in the DFT code (146 atoms): 22 s on one H200.", "r²SCAN relaxations of forms, paths and saddles in the DFT code, 7 runs (127 to 128 atoms): 425 to 1,130 s each on 8 vCPUs (AMD EPYC 9755).", "r²SCAN single point, with a search for lower electronic states, in the DFT code (128 atoms): 265 s on 16 vCPUs (AMD EPYC).", "PBEsol single point, with a search for lower electronic states, in the DFT code (128 atoms): 143 s on 16 vCPUs (AMD EPYC).", "RPBE single point, with a search for lower electronic states, in the DFT code (128 atoms): 108 s on 16 vCPUs (AMD EPYC)."]}